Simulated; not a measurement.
{"formula": "MgCd4Se5", "space_group": "R3m", "property": "surface energy and band edges", "of": {"face": "(1 0 -1 1)", "terminations": ["Cd, with Se at 0.19 Å, Cd at 0.73 Å, Se at 0.92 Å and Mg at 1.48 Å beneath it as cut", "Se, with Cd at 0.19 Å, Se at 0.74 Å, Cd at 0.92 Å, Se at 1.49 Å and Mg at 1.67 Å beneath it as cut"]}, "method": {"name": "r²SCAN+rVV10 on a slab", "program": "dft"}, "notes": ["The cut breaks 8.0 Cd–Se (2.64 Å) and 1.3 Mg–Se (2.59 Å) bonds per nm², for the two new faces together.", "The slab's two sides differ, so its energy and stress are their means, and any pair of numbers is in the order of the terminations.", "The slab is bare and stoichiometric. A learned potential (PET-OMat) chose its cut.", "The remaining notes are on the crystal's structure and ground state.", "The gap in r²SCAN+rVV10 is typically 20 to 30% too narrow, by our tests."], "caution": "Some of these results are doubtful; see the notes after them.", "values": {"mean_surface_energy_J_per_m2": null, "ionisation_energy_eV": null, "electron_affinity_eV": null}, "structure": {"cell": {"a": 4.292, "c": 52.504}, "sites": [["Mg", "3a", 0, 0, 0], ["Cd", "3a", 0, 0, 0.1998], ["Cd", "3a", 0, 0, 0.3982], ["Cd", "3a", 0, 0, 0.6005], ["Cd", "3a", 0, 0, 0.7991], ["Se", "3a", 0, 0, 0.1495], ["Se", "3a", 0, 0, 0.3478], ["Se", "3a", 0, 0, 0.5503], ["Se", "3a", 0, 0, 0.7488], ["Se", "3a", 0, 0, 0.9512]], "relaxed_in": "r²SCAN+rVV10", "starting_structure": "a calculated one from the Alexandria database", "slab": {"atoms": 50, "thickness_A": 18.5, "surface_cell": {"a": 4.29, "b": 17.68, "gamma": 97.0}}}, "ground_state": {"method": "r²SCAN+rVV10", "program": "dft", "energy_above_hull_meV_per_atom": 7, "magnetic_order": "none"}, "notes_on_the_results": {"notes": ["As cut, the slab has an electric field inside, from a polar cut or from charge that passes between its sides, and it wasn't relaxed. Another termination of this face needn't have one. Such a field tilts a slab's levels, and makes its energy depend on its thickness. So its figures are unreliable, and none is given as a value."], "on_the_method": {"known_error": "None applies, since it gives no value."}}, "run_times": {"this_property": ["The learned potential PET-OMat, first guess at the structure, which DFT may not use (10 atoms): 8 s on 4 vCPUs (AMD EPYC).", "The learned potential PET-OMat, screening and relaxations of candidate slabs, 4 runs (at most 128 atoms): from 62 s (1 face) to 5.9 min (14 faces) on 16 vCPUs (AMD EPYC), summing to 11 min.", "r²SCAN+rVV10 relaxation in a fixed cell, 4 runs (cell with vacuum): from 43 s (50 atoms, 3 k-points, 5 steps) to 2.2 min (80 atoms, 4 k-points, 4 steps) on 16 vCPUs (AMD EPYC), summing to 5.8 min.", "r²SCAN+rVV10 single point, 19 runs: from 20 s (50 atoms, 2 k-points, cell with vacuum) to 11 min (100 atoms, 28 k-points, cell with vacuum) on 16 vCPUs (AMD EPYC), summing to 46 min.", "r²SCAN+rVV10 single point, 4 runs (10 atoms): from 26 s (72 k-points) to 42 s (70 k-points) on 4 vCPUs (AMD EPYC), summing to 2.1 min.", "r²SCAN+rVV10 single point with band energies, 2 runs (80 atoms, cell with vacuum): 4.9 min (5 k-points, bands at 15 k-points) and 5.5 min (6 k-points, bands at 17 k-points) on 16 vCPUs (AMD EPYC).", "r²SCAN+rVV10 single point with band energies, 2 runs (10 atoms, bands at 1 k-point): 12 s (25 k-points) and 15 s (64 k-points) on 4 vCPUs (AMD EPYC).", "HSE06 single point (10 atoms, 64 k-points): 36 s on 16 vCPUs (AMD EPYC).", "HSE06 single point, 2 runs (50 atoms, cell with vacuum): 40 min (2 k-points) and 71 min (3 k-points) on 16 vCPUs (AMD EPYC).", "Together these used 49 vCPU-hours.", "These runs were for 6 cuts of its faces together."]}}